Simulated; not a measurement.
{"formula": "PrOs4P12", "space_group": "Im-3", "property": "plasma frequency and Fermi velocity", "method": {"name": "r²SCAN", "program": "Our DFT code and BoltzTraP2 26.3.1", "known_error": "In our tests on 28 metals, its plasma frequencies missed the measured ones by 13% in the median and were mostly too high, most of all in the magnets Fe and FeSn, at 1.7 and 2.6 times the measured."}, "notes": ["BoltzTraP2 interpolated the bands from 57 irreducible k-points. The sums over the Fermi surface are at 300 K, without spin–orbit coupling. The plasma frequency is Drude's, unscreened. All electrons are taken to have one mean free path λ, which isn't calculated. Correlations that make electrons heavier are left out.", "The remaining notes are on the crystal's structure and ground state.", "Pr is calculated as trivalent, with its 4f electrons held in the core, so their moment and levels are left out. Its PAW file is pslibrary's, regenerated with an added f projector that was set by agreement with VASP.", "The ground state's values with spin–orbit coupling are our DFT code's without it, plus the changes that VASP finds in r²SCAN, since our DFT code can't add it with our PAW files that hold 4f electrons in the core."], "values": {"plasma_frequency_eV": 1.69, "rms_fermi_velocity_1e5_m_per_s": 2.4, "resistivity_times_mean_free_path_1e-16_ohm_m2": 45.4}, "structure": {"cell": {"a": 8.105}, "sites": [["Pr", "2a", 0, 0, 0], ["Os", "8c", 0.25, 0.25, 0.25], ["P", "24g", 0, 0.1433, 0.3573]], "relaxed_in": "r²SCAN", "starting_structure": "a calculated one from the Materials Project"}, "ground_state": {"method": "r²SCAN", "program": "our DFT code", "energy_above_hull_meV_per_atom": 11, "magnetic_order_without_4f_moments": "none"}, "notes_on_the_results": {"notes": ["On their own k-mesh, these sums have 0.30 states per eV and atom at the Fermi level."]}, "run_times": {"this_property": ["Our DFT code, r²SCAN single point with band energies (17 atoms, 6×6×6 k-mesh, bands at 23 k-points): 14 s on 4 vCPUs (AMD EPYC).", "Our DFT code, r²SCAN single point with band energies, 2 runs (17 atoms, 6×6×6 k-mesh): 13 s (bands at 57 k-points) and 20 s (bands at 320 k-points) on 16 vCPUs (AMD EPYC).", "BoltzTraP2, band interpolation and Boltzmann transport, 2 runs (17 atoms, 6 bands): 3 s (23 irreducible k-points) and 3 s (57 irreducible k-points) on 4 vCPUs (Intel Xeon).", "Together these used 10 vCPU-minutes."]}}